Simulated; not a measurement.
{"formula": "Ca3Te2Se", "space_group": "Immm", "property": "Bader charges", "method": {"name": "r²SCAN+rVV10, with Bader's analysis of the density", "program": "our DFT code", "known_error": "In our tests on over 100 crystals, our DFT code's and VASP's mean charges of an element differed by 0.01 e in the median, and by about 0.3 e at most, in perchlorates, where our DFT code's match a calculation with all the electrons."}, "notes": ["A Bader charge is not an oxidation state: in a salt it's usually smaller, and in an alloy it also counts how the atoms share the space.", "Our own script averages the atoms' charges, and gives any maximum of the density on a bond between two like atoms of a non-metal or metalloid to those atoms.", "The values leave out spin–orbit coupling.", "The remaining notes are on the crystal's structure and ground state.", "The gap in r²SCAN+rVV10 is typically 20 to 30% too narrow, by our tests.", "With spin–orbit coupling a gap in r²SCAN+rVV10 is usually too narrow, so it needn't be nearer the real one than the gap without."], "structure": {"cell": {"a": 4.372, "b": 6.224, "c": 13.181}, "sites": [["Ca", "2a", 0, 0, 0], ["Ca", "4i", 0, 0, 0.345], ["Te", "4j", 0.5, 0, 0.1692], ["Se", "2d", 0.5, 0, 0.5]], "relaxed_in": "r²SCAN+rVV10", "starting_structure": "a calculated one from the Alexandria database"}, "values": {"mean_charges_e": {"Ca": 1.48, "Te": -1.46, "Se": -1.52}, "mean_basin_volumes_Å3": {"Ca": 14.5, "Te": 47.6, "Se": 40.8}}, "ground_state": {"method": "r²SCAN+rVV10", "program": "our DFT code", "energy_above_hull_meV_per_atom": 23, "magnetic_order": "none"}, "run_times": {"this_property": ["Our DFT code, r²SCAN+rVV10 single point with Bader charges (6 atoms, 192 k-points): 12 s on 4 vCPUs (AMD EPYC)."]}}